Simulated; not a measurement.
{"series": "cyclo[C(CH2CH3)(O)CHCHCHCH]* + O* → cyclo[C(CH2CH3)(O)CHCCHCH]* + OH*, on the clean faces of conductors", "what_changes": "the face", "about": "These values are gathered from the members' own records, and the series may have further members that aren't given here. A pair of members is compared in the methods that have both. The methods disagree on it if two put it in opposite orders, each by more than any stated margin, and it's otherwise too close to tell if one is within that margin. Signs are counted likewise. A percentage is null where the mean size is within the margin. Agreement between methods doesn't show that they're right.", "quantities": [{"quantity": "the reaction's energy, in eV", "methods_and_checks": ["Plane-wave PAW DFT. rev-vdW-DF2 made the structures and vibrations, from starts that learned potentials proposed, and r²SCAN+rVV10, optB88-vdW and RPBE are single points on those structures. optB88-vdW is close kin to rev-vdW-DF2, so their agreement shows little, and RPBE has no dispersion, so it binds large fragments too weakly. A star marks what is adsorbed. Each fragment is alone in its cell on a clean face, where a film that grows is crowded and rough. Energies are electronic, with no zero-point energy unless they say so. Against 9 binding energies of H, O and small molecules on Ru, Rh and Ir, derived from measurements, the mean absolute error was 0.33 eV (29% of the mean size) in rev-vdW-DF2, 0.49 (43%) in r²SCAN+rVV10, 0.33 (29%) in optB88-vdW and 0.29 (25%) in RPBE. In rev-vdW-DF2, all of them were too strong. RPBE's error is mostly that of NH₃ and two alkanes, which it binds too weakly or not at all. In rev-vdW-DF2, 7 differences between them of over 0.2 eV (0.61 on average) were 25% off, and 100% had the right sign. So rev-vdW-DF2 missed our pass mark (0.2 eV and 25%, with differences under 50% off and 85% right in sign). Trends between faces are barely tested. No measured case had a halogen, a precursor or a large ligand, or was on Mo or a compound."], "members": [{"member": "Ir(100)", "rev-vdW-DF2": 0.28, "r²SCAN+rVV10": 0.23, "optB88-vdW": 0.37, "RPBE": 0.32}, {"member": "Ir(211)", "rev-vdW-DF2": 0.69, "r²SCAN+rVV10": 0.72, "optB88-vdW": 0.75, "RPBE": 0.77}, {"member": "Rh(211)", "rev-vdW-DF2": 0.09, "r²SCAN+rVV10": -0.08, "optB88-vdW": 0.17, "RPBE": 0.52}], "agreement": {"margin": 0.05, "all methods but RPBE": {"on_each_member's_sign": {"agree": 2, "disagree": 1}, "on_each_pair's_order": {"agree": 3, "disagree": 0}}, "all methods": {"on_each_member's_sign": {"agree": 2, "disagree": 1}, "on_each_pair's_order": {"agree": 2, "disagree": 1}}, "r²SCAN+rVV10 against rev-vdW-DF2": {"on_each_member's_sign": {"agree": 2, "disagree": 1}, "on_each_pair's_order": {"agree": 3, "disagree": 0}, "mean_difference": -0.0633, "mean_absolute_difference_as_percent_of_the_mean_size": 23.6, "mean_absolute_difference_in_changes_between_members_as_percent_of_their_mean_size": 33.3}, "optB88-vdW against rev-vdW-DF2": {"on_each_member's_sign": {"agree": 3, "disagree": 0}, "on_each_pair's_order": {"agree": 3, "disagree": 0}, "mean_difference": 0.0767, "mean_absolute_difference_as_percent_of_the_mean_size": 21.7, "mean_absolute_difference_in_changes_between_members_as_percent_of_their_mean_size": 5.0}, "RPBE against rev-vdW-DF2": {"on_each_member's_sign": {"agree": 3, "disagree": 0}, "on_each_pair's_order": {"agree": 2, "disagree": 1}, "mean_difference": 0.183, "mean_absolute_difference_as_percent_of_the_mean_size": 51.9, "mean_absolute_difference_in_changes_between_members_as_percent_of_their_mean_size": 65.0}}}, {"quantity": "the barrier, as the rise from the reactants to the highest of them, the top and the products, in eV", "methods_and_checks": ["Plane-wave PAW DFT. rev-vdW-DF2 made the structures and vibrations, from starts that learned potentials proposed, and r²SCAN+rVV10, optB88-vdW and RPBE are single points on those structures. optB88-vdW is close kin to rev-vdW-DF2, so their agreement shows little, and RPBE has no dispersion, so it binds large fragments too weakly. A star marks what is adsorbed. Each fragment is alone in its cell on a clean face, where a film that grows is crowded and rough. Energies are electronic, with no zero-point energy unless they say so. Against 15 barriers of small molecules on Ru, Rh, Ir and NiAl, derived from measurements (three are those of functionals that match molecular beams, one of them RPBE), the mean absolute error was 0.41 eV (46% of the mean size) in rev-vdW-DF2, 0.50 (55%) in r²SCAN+rVV10, 0.35 (39%) in optB88-vdW and 0.16 (18%) in RPBE. On average rev-vdW-DF2 put the 7 from the gas 0.56 eV (77%) too low, the 5 splittings on the surface 0.29 eV (31%) too low and the 3 recombinations 0.28 eV (22%) too high. In rev-vdW-DF2, 29 differences between them of over 0.2 eV (0.87 on average) were 58% off, and 86% had the right sign. So rev-vdW-DF2 missed our pass mark (0.2 eV and 25%, with differences under 50% off and 85% right in sign). RPBE met it. Trends between faces are barely tested. No measured case had a halogen, a precursor or a large ligand, or was on Mo or a silicide."], "members": [{"member": "Ir(100)", "rev-vdW-DF2": 1.28, "r²SCAN+rVV10": 1.38, "optB88-vdW": 1.33, "RPBE": 1.22}, {"member": "Ir(211)", "rev-vdW-DF2": 2.06, "r²SCAN+rVV10": 2.2, "optB88-vdW": 2.11, "RPBE": 2.31}, {"member": "Rh(211)", "note": "The minimum just before the top, with the reactants side by side, lies 0.12 eV below them apart, so the barrier from there is that much higher.", "rev-vdW-DF2": 0.89, "r²SCAN+rVV10": 0.87, "optB88-vdW": 0.98, "RPBE": 1.12}], "agreement": {"margin": 0.05, "all methods but RPBE": {"on_each_member's_sign": {"agree": 3, "disagree": 0}, "on_each_pair's_order": {"agree": 3, "disagree": 0}}, "all methods": {"on_each_member's_sign": {"agree": 3, "disagree": 0}, "on_each_pair's_order": {"agree": 3, "disagree": 0}}, "r²SCAN+rVV10 against rev-vdW-DF2": {"on_each_member's_sign": {"agree": 3, "disagree": 0}, "on_each_pair's_order": {"agree": 3, "disagree": 0}, "mean_difference": 0.0733, "mean_absolute_difference_as_percent_of_the_mean_size": 6.1, "mean_absolute_difference_in_changes_between_members_as_percent_of_their_mean_size": 13.7}, "optB88-vdW against rev-vdW-DF2": {"on_each_member's_sign": {"agree": 3, "disagree": 0}, "on_each_pair's_order": {"agree": 3, "disagree": 0}, "mean_difference": 0.0633, "mean_absolute_difference_as_percent_of_the_mean_size": 4.5, "mean_absolute_difference_in_changes_between_members_as_percent_of_their_mean_size": 3.4}, "RPBE against rev-vdW-DF2": {"on_each_member's_sign": {"agree": 3, "disagree": 0}, "on_each_pair's_order": {"agree": 3, "disagree": 0}, "mean_difference": 0.14, "mean_absolute_difference_as_percent_of_the_mean_size": 12.8, "mean_absolute_difference_in_changes_between_members_as_percent_of_their_mean_size": 26.5}}}]}